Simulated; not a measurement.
{"formula": "C9H12Cu2N8O3", "space_group": "P-1", "property": "orbital make-up of the electronic states", "method": {"name": "r²SCAN+rVV10, with Löwdin's projections of the states", "program": "our DFT code", "known_error": "In our tests on 61 crystals, our DFT code and VASP agreed within 0.05 eV on a centre and 1 point on a share nine times in ten, but another choice of orbitals often changes a share by 10 to 60% of itself, and typically moves a centre by 0.1 eV, or by 0.3 for an early metal's d and 0.7 for a metal's p."}, "notes": ["Our DFT code projects the states on free atoms' orbitals, made orthogonal by Löwdin's method, and our own script averages over energy, so counts and shares are approximate.", "A shell's centre is the mean energy of the middle 80% of its filled states, over all its element's atoms, and its marks are the means around their 10% and 90% points. Its count includes its share of the bonds, so a formally empty shell has one too.", "What a shell has below the lowest energy that is counted, as in the 2s bands of N, O and F, is left out, so its count can be short.", "Energies are from the valence-band top, and states are counted down to −12 eV. A shell may have gaps between its marks, so its centre is a mean and needn't be a level. Weight in a distant band can pull a mark far out, and the centre too.", "The shares of the highest filled and the lowest empty state are means over any states that are degenerate with them. Those within 0.3 eV can differ, since a flatter band nearby can outweigh that state.", "The rest of the states lies in shells that aren't named, such as most elements' outer s, or in no orbital, as between the atoms. Most metals' empty p shells aren't projected on, so their neighbours' counts and shares take in part of that weight.", "The remaining notes are on the crystal's structure and ground state.", "r²SCAN binds monovalent Cu in oxides too weakly against divalent Cu and the metal, by about 0.1 eV for each Cu atom in our test against measurement. So it makes Cu₂O unstable against CuO and Cu, though the real one is stable.", "Without a U, the gap in r²SCAN+rVV10 of a compound with moments on an open d shell can be several times too narrow.", "r²SCAN+rVV10 can choose the wrong magnetic order, or give one to a crystal that really has none."], "structure": {"cell": {"a": 7.957, "b": 8.503, "c": 10.562, "alpha": 75.62, "beta": 77.94, "gamma": 76.3}, "sites": [["Cu", "2i", 0.0175, 0.1275, 0.3394], ["Cu", "2i", 0.4193, 0.9771, 0.1619], ["C", "2i", -0.002, 0.7585, 0.1411], ["C", "2i", 0.0866, 0.8662, 0.1873], ["C", "2i", 0.1663, 0.577, 0.8846], ["C", "2i", 0.2061, 0.3654, 0.3428], ["C", "2i", 0.3249, 0.8191, 0.4768], ["C", "2i", 0.342, 0.2132, 0.3186], ["C", "2i", 0.3411, 0.318, 0.9318], ["C", "2i", 0.427, 0.3485, 0.6075], ["C", "2i", 0.5039, 0.2524, 0.2226], ["O", "2i", 0.0097, 0.9199, 0.2903], ["O", "2i", 0.2298, 0.897, 0.1179], ["O", "2i", 0.261, 0.1203, 0.2635], ["N", "2i", 0.0487, 0.3054, 0.4214], ["N", "2i", 0.0746, 0.6943, 0.8343], ["N", "2i", 0.2151, 0.8799, 0.5528], ["N", "2i", 0.2699, 0.462, 0.953], ["N", "2i", 0.3013, 0.4527, 0.6114], ["N", "2i", 0.4122, 0.1809, 0.9289], ["N", "2i", 0.3989, 0.9029, 0.8189], ["N", "2i", 0.4397, 0.7739, 0.3809], ["H", "2i", 0.0623, 0.6046, 0.5828], ["H", "2i", 0.0623, 0.256, 0.5181], ["H", "2i", 0.0999, 0.2911, 0.7803], ["H", "2i", 0.0668, 0.1667, 0.942], ["H", "2i", 0.0942, 0.6592, 0.1044], ["H", "2i", 0.1718, 0.4368, 0.2475], ["H", "2i", 0.2527, 0.4425, 0.3917], ["H", "2i", 0.3188, 0.9703, 0.7524], ["H", "2i", 0.3212, 0.8795, 0.9089], ["H", "2i", 0.3803, 0.1396, 0.414], ["H", "2i", 0.415, 0.6962, 0.7329], ["H", "2i", 0.4652, 0.3416, 0.1348]], "relaxed_in": "r²SCAN+rVV10", "starting_structure": "a measured one from the Crystallography Open Database"}, "values": {"filled_shells": {"Cu 3d": {"electrons_per_atom": 9.2, "centre_eV": -2.07, "lower_mark_eV": -4.6, "upper_mark_eV": -0.5}, "C 2p": {"electrons_per_atom": 2.3, "centre_eV": -5.28, "lower_mark_eV": -8.2, "upper_mark_eV": -2.7}, "O 2p": {"electrons_per_atom": 4.8, "centre_eV": -3.98, "lower_mark_eV": -8.1, "upper_mark_eV": -0.9}, "N 2p": {"electrons_per_atom": 3.7, "centre_eV": -4.4, "lower_mark_eV": -8.1, "upper_mark_eV": -1.0}, "H 1s": {"electrons_per_atom": 0.6, "centre_eV": -5.7, "lower_mark_eV": -9.0, "upper_mark_eV": -2.8}}, "shares_within_0.3_eV_of_the_valence_band_top_percent": {"Cu 3d": 42, "N 2p": 23, "O 2p": 21, "C 2p": 4, "H 1s": 2, "the rest": 8}, "shares_within_0.3_eV_of_the_conduction_band_bottom_percent": {"Cu 3d": 59, "O 2p": 14, "N 2p": 14, "C 2p": 4, "H 1s": 1, "the rest": 8}, "shares_of_the_highest_filled_state_percent": {"Cu 3d": 52, "O 2p": 19, "N 2p": 16, "C 2p": 3, "H 1s": 1, "the rest": 8}, "shares_of_the_lowest_empty_state_percent": {"Cu 3d": 60, "N 2p": 13, "O 2p": 13, "C 2p": 4, "H 1s": 1, "the rest": 9}}, "ground_state": {"method": "r²SCAN+rVV10", "program": "our DFT code", "energy_above_hull_meV_per_atom": 250, "magnetic_order": "ferrimagnetic"}, "notes_on_the_results": {"notes": ["The remaining notes are on the crystal's structure and ground state.", "Its volume ends 8% smaller than in the measured structure from which it began. The calculation leaves out thermal and zero-point expansion.", "Its opposed Cu moments are equal, as in an antiferromagnet, and it counts as ferrimagnetic only because no symmetry relates their sites."]}, "run_times": {"this_property": ["Our DFT code, r²SCAN+rVV10 single point with density of states (68 atoms, 36 k-points, 336-point k-mesh for the density of states, spin-polarised): 7.8 min on 16 vCPUs (AMD EPYC)."]}}